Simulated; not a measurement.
{"film": "Mo3Si", "face": "Mo₃Si(110)", "precursor": "MoCl5", "co_reactants": ["SiH2I2"], "about": "A calculated cycle of thermal atomic layer deposition (ALD), in growth on one face of the film itself, so it says nothing of nucleation on another material. Its values are calculated, and use a measurement only where they say so. The precursor and the process may never have been tried, and volatility wasn't calculated. * marks an adsorbed species, (g) a gas and (s) a solid. Formulas show which atoms are joined, and no multiple bonds.", "caveat": "In rev-vdW-DF2's tests of this slab with Cl, CO and an adatom, a finer k-mesh than the energies' moved an energy of adsorption by up to 0.008 eV (0.5%), a wider cell (where the site was the same) by 0.005 eV (0.3%), and more held layers by 0.05 eV (3.1%), where the percentages are of those energies' mean size.", "series": ["Thermal ALD on Mo₃Si(110) with SiH2I2, in which the metal's precursor changes", "Thermal ALD on Mo₃Si(110) from MoCl5, in which the co-reactant changes", "Thermal ALD from MoCl5 and SiH2I2, in which the film or its face changes"], "conditions": "MoCl5 at 10 Pa for 2 s, then SiH2I2 at 100 Pa for 10 s, each followed by 5 s in vacuum.", "method": {"slab": "The slab was cut from the crystal at rev-vdW-DF2's lattice (a = 4.891 Å), and is 6.7 Å thick, with its lowest 44% of atoms held and Si outermost. In rev-vdW-DF2 it had the lowest surface energy of 15 endings of 5 low-index faces that aren't polar, each in its smallest cell, at chemical potentials midway between those of the film's equilibria with its two neighbouring solids.", "dft": "Plane-wave PAW DFT in our DFT code. Each adsorbed fragment and each step was calculated alone on a slab about 11 to 14 Å wide. Learned potentials proposed poses and paths, and rev-vdW-DF2 gave the structures and the adsorbates' harmonic vibrations. r²SCAN+rVV10, optB88-vdW and RPBE are single points on those. optB88-vdW is close kin to rev-vdW-DF2, so their agreement shows little. RPBE has no dispersion, and can leave a molecule unbound on those structures, which acts as a false barrier to its landing, so its kinetics means little for bulky precursors.", "network": "The steps were listed by rule: the loss of each ligand, the scissions of small fragments, chosen transfers of H and of ligands, and the ways to volatile products. A step outside that list may be faster. A metal complex or silane that any of our cycles doses is taken only in the pose in which it lands, even where a step makes it on the face. Some have a form that is lower by 0.2 to about 2 eV, so such a step can be far too slow.", "rates": "Harmonic transition-state theory, on the adsorbates' own modes less a saddle's lowest, with those under 50 cm⁻¹ raised to that, and ideal gases with their full entropy. There's no tunnelling, and equivalent paths count once. Diffusion and a molecule's landing in its adsorbed state are assumed to have no barrier. An atom joins or leaves a solid, with no barrier, as a bare adatom. On a flat face a lone one usually lies well above the solid, so the last ligand may leave more easily at a real step or island. A metal atom can also do so with one of the face's O, as at a kink, and in a further run with one halogen. Either can give etching, which may or may not be real. Where DFT's layers of a compound film's own elements, or of Al or Zn, gather into islands, atoms also pass straight between those and the solids, which can speed etching as well as growth, though a step's values are a lone adatom's. Other atoms first have to leave theirs.", "simulation": "Our own mean-field rate equations, with 15 sites a nm² and nothing fitted to measurements, ran from the clean face for up to 100 cycles. Residues can go on building up for thousands, so even a growth that isn't marked as still changing may later fall, or stop. By-products never return, one with a metal, Si or B but no C or H leaves no faster than its vapour pressure in that functional allows (where it isn't also a reactant, and the calculated solids and 100 Pa of O2 can make it up; RPBE's is often many powers of ten above the others', and can give false etching), and the face keeps its structure. In a cycle, residues stay on top and block the face, and a solid that their chemical potentials favour is only noted. The precursor was also run by itself, on the steps that all its cycles on this face share, and once more with its metal's carbides, nitrides, oxides and phosphides free to grow and one atomic layer of the film within reach. Any carbon of its own can also become graphite, with no barrier, in a third such run, and in no other. In those three its own O, and its N except on a nitride, are crowded as its other fragments are. No other solid has a surface of its own, so the model can miss the growth of an oxide that ends a real window. The cycles ended sooner only where they repeated exactly, or were very slow to integrate. Any others are marked as still changing if their deposit varied by over 5% plus 0.005 atoms a nm² in the last 30, unless they swing. A swing's mean can depend on the time steps. The metal and each calculated compound of the film's two elements can grow, with no barrier to nucleation or to mixing, though a bare metal atom reaches a compound only through its pure solid, and one atomic layer of the earlier film can react in each cycle, or in the whole of a reactant's run by itself. Many windows rest on that depth. Si or B that nothing takes up stays adsorbed, so its dose limits itself by assumption. Bare foreign adatoms that are under 1e-20 a site name no solid, unless the face also holds islands of them, or bare carbon chains.", "crowding": "A fragment's binding weakens as in DFT's layers of it, or of one with the same two or more atoms other than H, and steeply beyond the densest, which a small cell can make too sharp for a large ligand. Any other, and NH3, is raised by the layer's spreading pressure times its van der Waals footprint, and if it's volatile by at most its binding. Any attraction in DFT's layers is left out, unless single atoms gather into islands. A gas with a calculated vapour pressure counts as volatile above 1e-4 Pa, a sharp switch that can itself start or stop the growth. Only this cycle's own layers lend their curves, so another cycle on this face may crowd the same fragment differently. A molecule that may lie on top of the layer takes almost no room, so one that evaporates slowly can pile up past a layer. A metal complex's saddle is raised as its reactants are, and any other by the mean of its two sides. There are no hydrogen bonds between unlike species, so NH3 and H2O are hindered too much. In 5678 of our rev-vdW-DF2 calculations of a fragment or a saddle in a layer of another, made after this rule was chosen, the mean rise was 0.52 eV, and 0.80 eV by this rule, whose mean error was 0.50 eV (77% of the rises' mean size). 40% of those layers were of O, CO, Cl or F, and 75% on pure metals. A full layer can jam, since a step's products need their whole size in it, which can give a false lack of growth. Growth can be very sensitive to those sizes: making one residue 7% smaller cut one cycle's a hundredfold, and giving fragments that differ only in H their own sizes, in place of one, moved some onsets by over 200 K, in several functionals alike. The model also assumes that H crowds only H, that bare metal atoms crowd only each other, that a co-reactant's own O, N, halogen, Si, B, Al or Zn species crowd only each other (but for O beside a halide or oxide precursor), and that all the rest crowd each other. In DFT's layers those groups do crowd each other. The assumption stands in for a real layer's defects and for reactions on top of it, so the groups' amounts can add up to more than a real face holds. One further run has a single group."}, "checks_against_measurements": ["This model missed our pass mark against published processes (70% of each outcome right, and temperatures within 50 K, better than guessing their median and 75% in order). So did an earlier version, whose cases guided its changes. It ran at its own doses, on flat faces, and is fitted to no case, but wasn't built blind to any. Growth counted, self-limited or not, at any temperature that the paper tried, unless one foreign solid stayed favoured. The figures are rev-vdW-DF2's. Its new cases are too few for a pass. Of 6 processes that grew the metal, it grew it in 3, but all of those are just old cases with one more dose. In 6 that grew an oxide or a nitride, it grew no metal, but nothing else either. For 7 precursors, its temperatures of decomposition were a mean 219 K from the published ones (42% of the absolute temperature; +162 K with its sign), or 120 K (23%; +40 K) if their carbon can become graphite, against 85 K for guessing their median. Many of the published ones are only upper bounds, and one is disputed. On the old cases, which are no test of the changes, it grew the metal in 19 of the 24 that did (RPBE in 4, and rev-vdW-DF2 in 2 if every adsorbate crowds every other), and wrongly in 3 of the 11 that didn't. It was off by 78 K (16%; +58 K) in 18 lowest reported temperatures of growth, against 47 K for guessing, and by 267 K (50%; +255 K) in 8 of decomposition, or 126 K (24%; +37 K) with graphite, against 86 K. Temperatures outside 50 to 650 °C count as those ends, and without graphite 9 of the 15 precursors didn't decompose below 650 °C. Most of the processes that grew the metal burn the ligands of Ru, Rh or Ir, and none confirms the model's growth from a chloride, or of a silicide or an aluminide.", "Against the tabulated enthalpies of 26 whole reactions of 12 precursors (halides, carbonyls and RuO₄), for each molecule of precursor, the mean absolute error was 1.57 eV (47% of the mean size) in rev-vdW-DF2, 1.59 (47%) in r²SCAN+rVV10, 1.94 (57%) in optB88-vdW and 1.76 (52%) in RPBE. Every one was too far uphill in every method, so the methods' spread doesn't show this error. VASP repeated three of them in all but RPBE, and was a further 0.05 to 0.36 eV uphill (2% to 13% of the error). In rev-vdW-DF2, 93 differences between them of over 0.3 eV (5.1 on average) were 15% off, and 95% had the right sign. So rev-vdW-DF2 missed our pass mark (0.5 eV and 15%). For 3 that burn two precursors' ligands, the mean absolute error was 5.53 eV (8.9% of the mean size) in rev-vdW-DF2, 4.46 (7.1%) in r²SCAN+rVV10, 5.67 (9.1%) in optB88-vdW and 4.88 (7.8%) in RPBE. So rev-vdW-DF2 missed our pass mark (the same).", "Against 15 barriers of small molecules on Ru, Rh, Ir and NiAl, derived from measurements (three are those of functionals that match molecular beams, one of them RPBE), the mean absolute error was 0.41 eV (46% of the mean size) in rev-vdW-DF2, 0.50 (55%) in r²SCAN+rVV10, 0.35 (39%) in optB88-vdW and 0.16 (18%) in RPBE. On average rev-vdW-DF2 put the 7 from the gas 0.56 eV (77%) too low, the 5 splittings on the surface 0.29 eV (31%) too low and the 3 recombinations 0.28 eV (22%) too high. In rev-vdW-DF2, 29 differences between them of over 0.2 eV (0.87 on average) were 58% off, and 86% had the right sign. So rev-vdW-DF2 missed our pass mark (0.2 eV and 25%, with differences under 50% off and 85% right in sign). RPBE met it. Trends between faces are barely tested. No measured case had a halogen, a precursor or a large ligand, or was on Mo or a silicide.", "Against 9 binding energies of H, O and small molecules on Ru, Rh and Ir, derived from measurements, the mean absolute error was 0.33 eV (29% of the mean size) in rev-vdW-DF2, 0.49 (43%) in r²SCAN+rVV10, 0.33 (29%) in optB88-vdW and 0.29 (25%) in RPBE. In rev-vdW-DF2, all of them were too strong. RPBE's error is mostly that of NH₃ and two alkanes, which it binds too weakly or not at all. In rev-vdW-DF2, 7 differences between them of over 0.2 eV (0.61 on average) were 25% off, and 100% had the right sign. So rev-vdW-DF2 missed our pass mark (0.2 eV and 25%, with differences under 50% off and 85% right in sign). Trends between faces are barely tested. No measured case had a halogen, a precursor or a large ligand, or was on Mo or a compound."], "this_network": {"fragments": 49, "steps": {"with a saddle": 59, "with no saddle on their lowest proposed path": 2, "with an estimated top": 5, "dropped, since a fragment of theirs falls apart by itself": 2, "left out for want of a value": 1}, "layers": 8, "left_out": ["MoCl5* + H* → MoCl4* + HCl*"]}, "how_steps_are_given": "Each functional's list is the reaction energy and the barrier (electronic, in eV), and log10 of the rate constant per second at 200, 300 and 400 °C. All are for the bare face, and count from reactants that lie apart, so crowding changes them. A rate is the constant times each reactant's coverage, and a landing's is for one site at its dose's pressure. The bonds and the prefactor are rev-vdW-DF2's, and the prefactor goes with the electronic barrier at 300 °C. The lists of fastest steps rank only scissions, chosen transfers and desorption, and not additions or most other reverse steps, which may be faster.", "cycle": {"simulation": "rev-vdW-DF2's at 300 °C", "outcome": "self-limited growth, off the film's composition; a dose converts or removes nearly all of the main solid within reach, so the amounts may depend on that assumed depth", "its last cycle's balance for each Mo atom, to two figures, without traces but with side reactions, which an endless supply of gas can make huge": "54 MoCl5(g) + 590 SiH2I2(g) → MoSi2(s) + 53 MoCl4(g) + 7.9 SiCl4(g) + 0.069 SiCl2I2(g) + 0.85 SiClI3(g) + 16 SiI4(g) + 6.4 SiCl2(g) + 560 SiI2(g) + 6.4 Cl2(g) + 590 H2(g) + 0.051 I2(g) + 0.25 HCl(g)", "doubt": "For its gases to leave at 300 °C, the model's crowding has to weaken their binding: Cl2's by at least 1.9 eV. On a real face they may stay, or react in another way.", "route": "One closed route along that cycle's net flows, for one unit of MoSi2. Others run beside it, so its net reaction needn't be the balance.", "net": {"reaction": "MoCl5(g) + 13/2 SiH2I2(g) → MoSi2(s) + 5/4 SiCl4(g) + 13/4 SiI4(g) + 13/2 H2(g)", "electronic energy, and free energy at 200, 300 and 400 °C with each gas at 1 bar, in eV": {"rev-vdW-DF2": [-5.07, -6.19, -6.39, -6.59], "r²SCAN+rVV10": [-5.05, -6.17, -6.37, -6.57], "optB88-vdW": [-4.44, -5.57, -5.76, -5.97], "RPBE": [-3.92, -5.05, -5.24, -5.45]}, "agreement": "The functionals agree on the sign at 300 °C, where they differ by up to 1.15 eV, or 19% of its mean size.", "by_other_methods": {"about": "Enthalpy at 298 K, partly from measurement. The gases and the solid's free atoms are in each method, in Gaussians, with rev-vdW-DF2's vibrations. The atoms condense by their elements' measured enthalpies of sublimation (CRC Handbook, 2000), and a compound forms from its elements in rev-vdW-DF2. It has no spin–orbit coupling, whose lowering of a heavy atom would put deposition further downhill. No rate or simulation uses it. Against the tabulated enthalpies of 12 reductions of gaseous halides and oxides by H₂, the mean absolute error was 0.46 eV (20% of the mean size) in ωB97M-V, 0.55 (23%) in ωB97M(2) and 0.35 (15%) in CCSD(T). So ωB97M-V missed our pass mark (0.5 eV and 15%). On the 26 reactions by which the slabs' methods were checked, the mean absolute error was 0.72 eV (21% of the mean size) in ωB97M-V, 0.85 (25%) in ωB97M(2) and 0.32 (9.4%) in CCSD(T). On the 3 that burn ligands, the mean absolute error was 1.68 eV (2.7% of the mean size) in ωB97M-V, 1.68 (2.7%) in ωB97M(2) and 0.32 (2.1%) in CCSD(T) (on the 1 that gave a value). No scored case had Rh or Ir.", "enthalpy_at_25_°C_eV": {"CCSD(T)": -6.82, "ωB97M-V": -6.66, "ωB97M(2)": -6.3}}}, "doses": [{"dose": "MoCl5", "sum": "MoCl5(g) + 5/4 Si* → Mo(s) + 5/4 SiCl4(g)", "steps": [{"step": "MoCl5(g) → MoCl5*", "rev-vdW-DF2": [-3.71, 0.0, 3.7, 3.6, 3.6], "r²SCAN+rVV10": [-3.9, 0.0, 3.7, 3.6, 3.6], "optB88-vdW": [-3.64, 0.0, 3.7, 3.6, 3.6], "RPBE": [-2.01, 0.0, 3.7, 3.6, 3.6]}, {"step": "MoCl5* → MoCl4* + Cl*", "rev-vdW-DF2": [-0.43, 0.19, 10.9, 11.2, 11.5], "r²SCAN+rVV10": [-0.22, 0.35, 9.1, 9.7, 10.2], "optB88-vdW": [-0.45, 0.14, 11.3, 11.6, 11.8], "RPBE": [-0.31, 0.27, 10.0, 10.5, 10.8], "bonds_at_the_saddle": "Mo–Cl 3.37 Å", "log10_prefactor": 12.8}, {"step": "MoCl4* → MoCl3* + Cl*, with no saddle by assumption", "note": "Many starts of MoCl4* fell apart as they relaxed on the learned potential PET-MAD, so the simulation lets it split and rejoin with no saddle, beside any path that has one. DFT didn't test that.", "reaction_energy_eV": {"rev-vdW-DF2": -0.46, "r²SCAN+rVV10": -0.47, "optB88-vdW": -0.4, "RPBE": -0.43}}, {"step": "MoCl3* → MoCl2* + Cl*", "note": "Its lowest proposed path had no saddle. Any further barrier is the height of a pose on that path over the lowest one.", "rev-vdW-DF2": [0.0, 0.2, 11.2, 11.7, 12.0], "r²SCAN+rVV10": [-0.02, 0.22, 11.0, 11.5, 11.9], "optB88-vdW": [0.01, 0.2, 11.2, 11.7, 12.0], "RPBE": [-0.05, 0.2, 11.2, 11.6, 12.0], "log10_prefactor": 13.4}, {"step": "MoCl2* → MoCl* + Cl*", "rev-vdW-DF2": [0.21, 0.35, 9.5, 10.2, 10.6], "r²SCAN+rVV10": [0.24, 0.43, 8.7, 9.4, 10.0], "optB88-vdW": [0.21, 0.33, 9.7, 10.3, 10.8], "RPBE": [-0.05, 0.15, 11.7, 11.9, 12.1], "bonds_at_the_saddle": "Mo–Cl 4.00 Å", "log10_prefactor": 13.2}, {"step": "MoCl* → Mo* + Cl*", "rev-vdW-DF2": [0.91, 0.98, 1.8, 3.6, 4.9], "r²SCAN+rVV10": [1.0, 1.1, 0.5, 2.6, 4.0], "optB88-vdW": [0.93, 0.98, 1.8, 3.6, 4.9], "RPBE": [1.07, 1.15, 0.0, 2.1, 3.6], "bonds_at_the_saddle": "Mo–Cl 4.04 Å", "log10_prefactor": 12.3}, {"step": "Cl* + Si* → SiCl*", "times": "5/4", "rev-vdW-DF2": [0.14, 0.37, 8.5, 9.2, 9.6], "r²SCAN+rVV10": [0.07, 0.43, 7.8, 8.7, 9.2], "optB88-vdW": [0.07, 0.35, 8.7, 9.4, 9.8], "RPBE": [-0.12, 0.26, 9.6, 10.1, 10.5], "bonds_at_the_saddle": "Si–Cl 2.30 Å", "log10_prefactor": 12.5}, {"step": "SiCl* + Cl* → SiCl2*", "times": "5/4", "rev-vdW-DF2": [-0.01, 0.41, 8.0, 8.8, 9.3], "r²SCAN+rVV10": [0.02, 0.48, 7.3, 8.2, 8.8], "optB88-vdW": [-0.05, 0.39, 8.2, 9.0, 9.5], "RPBE": [0.03, 0.33, 8.8, 9.5, 9.9], "bonds_at_the_saddle": "Cl–Si 2.25 Å", "log10_prefactor": 12.4}, {"step": "SiCl2* + Cl* → SiCl3*", "times": "5/4", "rev-vdW-DF2": [-0.09, 0.25, 10.3, 10.8, 11.1], "r²SCAN+rVV10": [-0.09, 0.33, 9.4, 10.0, 10.5], "optB88-vdW": [-0.14, 0.22, 10.6, 11.0, 11.3], "RPBE": [-0.15, 0.29, 9.8, 10.4, 10.8], "bonds_at_the_saddle": "Si–Cl 3.01 Å", "log10_prefactor": 12.9}, {"step": "SiCl3* + Cl* → SiCl4*", "times": "5/4", "note": "Its top is the highest of several saddles.", "rev-vdW-DF2": [1.21, 1.47, -3.3, -0.5, 1.4], "r²SCAN+rVV10": [1.04, 1.39, -2.5, 0.1, 2.0], "optB88-vdW": [1.14, 1.47, -3.3, -0.5, 1.4], "RPBE": [0.78, 1.41, -2.6, 0.0, 1.9], "bonds_at_the_saddle": "Si–Cl 2.14 Å", "log10_prefactor": 12.4}, {"step": "SiCl4* → SiCl4(g)", "times": "5/4", "rev-vdW-DF2": [0.43, 0.43, 11.7, 12.3, 12.7], "r²SCAN+rVV10": [0.47, 0.47, 11.3, 11.9, 12.4], "optB88-vdW": [0.54, 0.54, 10.6, 11.3, 11.9], "RPBE": [-0.3, 0.0, 13.0, 13.1, 13.1], "log10_prefactor": 16.1}, {"step": "Mo* → Mo(s)", "reaction_energy_eV": {"rev-vdW-DF2": -1.19, "r²SCAN+rVV10": -1.27, "optB88-vdW": -1.19, "RPBE": -1.09}}]}, {"dose": "SiH2I2", "sum": "Mo(s) + 13/2 SiH2I2(g) → MoSi2(s) + 13/4 SiI4(g) + 13/2 H2(g) + 5/4 Si*", "steps": [{"step": "SiH2I2(g) → SiH2I2*", "times": "13/2", "rev-vdW-DF2": [-1.87, 0.0, 4.7, 4.6, 4.6], "r²SCAN+rVV10": [-1.96, 0.0, 4.7, 4.6, 4.6], "optB88-vdW": [-1.75, 0.0, 4.7, 4.6, 4.6], "RPBE": [-0.91, 0.0, 4.7, 4.6, 4.6]}, {"step": "SiH2I2* → SiHI2* + H*, with no saddle by assumption", "times": "13/2", "note": "Many starts of SiH2I2* fell apart as they relaxed on the learned potential PET-MAD, so the simulation lets it split and rejoin with no saddle, beside any path that has one. DFT didn't test that.", "reaction_energy_eV": {"rev-vdW-DF2": -0.21, "r²SCAN+rVV10": -0.08, "optB88-vdW": -0.24, "RPBE": 0.09}}, {"step": "SiHI2* → SiI2* + H*", "times": "13/4", "rev-vdW-DF2": [0.18, 0.62, 6.8, 7.9, 8.6], "r²SCAN+rVV10": [0.27, 0.54, 7.6, 8.6, 9.2], "optB88-vdW": [0.28, 0.69, 6.1, 7.3, 8.1], "RPBE": [0.33, 0.47, 8.4, 9.2, 9.8], "bonds_at_the_saddle": "Si–H 1.85 Å", "log10_prefactor": 13.4}, {"step": "SiHI2* → SiHI* + I*", "times": "13/4", "rev-vdW-DF2": [-0.04, 0.2, 10.7, 11.1, 11.3], "r²SCAN+rVV10": [-0.07, 0.22, 10.5, 10.9, 11.2], "optB88-vdW": [-0.02, 0.21, 10.6, 11.0, 11.3], "RPBE": [-0.07, 0.23, 10.4, 10.8, 11.1], "bonds_at_the_saddle": "Si–I 3.30 Å", "log10_prefactor": 12.8}, {"step": "SiHI* → SiI* + H*", "times": "13/4", "rev-vdW-DF2": [0.24, 0.24, 10.1, 10.6, 11.0], "r²SCAN+rVV10": [0.15, 0.15, 11.1, 11.5, 11.7], "optB88-vdW": [0.33, 0.33, 9.2, 9.9, 10.3], "RPBE": [0.08, 0.08, 11.8, 12.0, 12.2], "bonds_at_the_saddle": "Si–H 2.36 Å", "log10_prefactor": 12.8}, {"step": "SiI* → Si* + I*", "times": "13/4", "rev-vdW-DF2": [-0.41, 0.15, 10.8, 11.1, 11.3], "r²SCAN+rVV10": [-0.35, 0.16, 10.8, 11.1, 11.3], "optB88-vdW": [-0.34, 0.23, 10.0, 10.4, 10.7], "RPBE": [-0.11, 0.28, 9.4, 10.0, 10.3], "bonds_at_the_saddle": "Si–I 2.52 Å", "log10_prefactor": 12.5}, {"step": "SiI2* + I* → SiI3*", "times": "13/4", "rev-vdW-DF2": [0.14, 0.3, 9.0, 9.5, 9.9], "r²SCAN+rVV10": [0.03, 0.21, 9.9, 10.3, 10.6], "optB88-vdW": [0.1, 0.27, 9.3, 9.8, 10.2], "RPBE": [-0.05, 0.13, 10.8, 11.0, 11.2], "bonds_at_the_saddle": "Si–I 3.35 Å", "log10_prefactor": 12.2}, {"step": "SiI3* + I* → SiI4*, with no saddle by assumption", "times": "13/4", "note": "Many starts of SiI4* fell apart as they relaxed on the learned potential PET-MAD, so the simulation lets it split and rejoin with no saddle, beside any path that has one. DFT didn't test that.", "reaction_energy_eV": {"rev-vdW-DF2": 0.56, "r²SCAN+rVV10": 0.56, "optB88-vdW": 0.56, "RPBE": 0.63}}, {"step": "SiI4* → SiI4(g)", "times": "13/4", "rev-vdW-DF2": [2.56, 2.56, -9.3, -4.7, -1.6], "r²SCAN+rVV10": [2.46, 2.46, -8.3, -3.9, -0.9], "optB88-vdW": [2.56, 2.56, -9.3, -4.8, -1.6], "RPBE": [0.92, 0.92, 8.1, 9.7, 10.7], "log10_prefactor": 17.7}, {"step": "3 Mo(s) + Si* → Mo3Si(s)", "times": "1/3", "reaction_energy_eV": {"rev-vdW-DF2": -0.87, "r²SCAN+rVV10": -1.03, "optB88-vdW": -0.8, "RPBE": -0.95}}, {"step": "5/4 Mo3Si(s) + Si* → 3/4 Mo5Si3(s)", "times": "4/15", "reaction_energy_eV": {"rev-vdW-DF2": -0.36, "r²SCAN+rVV10": -0.43, "optB88-vdW": -0.37, "RPBE": -0.46}}, {"step": "1/7 Mo5Si3(s) + Si* → 5/7 MoSi2(s)", "times": "7/5", "reaction_energy_eV": {"rev-vdW-DF2": -0.2, "r²SCAN+rVV10": -0.25, "optB88-vdW": -0.17, "RPBE": -0.26}}, {"step": "2 H* → H2*", "times": "13/2", "rev-vdW-DF2": [-0.2, 0.04, 13.0, 13.1, 13.1], "r²SCAN+rVV10": [-0.16, 0.1, 13.0, 13.1, 13.1], "optB88-vdW": [-0.27, 0.0, 13.0, 13.1, 13.1], "RPBE": [-0.3, 0.0, 13.0, 13.1, 13.1], "bonds_at_the_saddle": "H–H 1.39 Å", "log10_prefactor": 13.4}, {"step": "H2* → H2(g)", "times": "13/2", "rev-vdW-DF2": [0.38, 0.38, 11.6, 12.2, 12.5], "r²SCAN+rVV10": [0.45, 0.45, 10.9, 11.5, 12.0], "optB88-vdW": [0.32, 0.32, 12.2, 12.6, 12.9], "RPBE": [0.16, 0.16, 13.0, 13.1, 13.1], "log10_prefactor": 15.5}]}]}, "competing_reactions": {"fastest_steps_of_each_reactant_and_ligand": {"MoCl5*": [{"step": "MoCl5* → MoCl4* + Cl*", "values": "as above"}, {"step": "MoCl5* + Si* → MoCl4* + SiCl*", "rev-vdW-DF2": [-0.29, 0.68, 5.8, 7.0, 7.9], "r²SCAN+rVV10": [-0.14, 0.79, 4.5, 6.0, 7.0], "optB88-vdW": [-0.38, 0.66, 6.0, 7.2, 8.1], "RPBE": [-0.43, 0.66, 5.9, 7.2, 8.0], "bonds_at_the_saddle": "Mo–Cl 3.26 Å, Cl–Si 2.29 Å", "log10_prefactor": 13.0}, {"step": "MoCl5* + SiI3* → MoCl4* + SiClI3*", "rev-vdW-DF2": [-0.2, 0.77, 4.4, 5.9, 6.9], "r²SCAN+rVV10": [-0.02, 0.96, 2.4, 4.2, 5.5], "optB88-vdW": [-0.22, 0.73, 4.9, 6.2, 7.2], "RPBE": [0.02, 1.05, 1.5, 3.5, 4.8], "bonds_at_the_saddle": "Mo–Cl 2.94 Å, Cl–Si 2.87 Å", "log10_prefactor": 12.7}, {"step": "MoCl5* → MoCl5(g)", "rev-vdW-DF2": [3.71, 3.71, -20.2, -13.5, -8.8], "r²SCAN+rVV10": [3.9, 3.9, -22.2, -15.1, -10.2], "optB88-vdW": [3.64, 3.64, -19.4, -12.8, -8.3], "RPBE": [2.01, 2.01, -2.1, 1.5, 3.9], "log10_prefactor": 19.2}], "SiH2I2*": [{"step": "SiH2I2* → SiHI2* + H*, with no saddle by assumption", "values": "as above"}, {"step": "SiH2I2* → SiHI2* + H*", "rev-vdW-DF2": [-0.21, 0.1, 12.4, 12.6, 12.7], "r²SCAN+rVV10": [-0.08, 0.14, 12.0, 12.2, 12.4], "optB88-vdW": [-0.24, 0.1, 12.4, 12.6, 12.7], "RPBE": [0.09, 0.1, 12.1, 12.4, 12.6], "bonds_at_the_saddle": "Si–H 2.18 Å", "log10_prefactor": 13.5}, {"step": "SiH2I2* → SiH2I* + I*", "rev-vdW-DF2": [-0.24, 0.15, 11.1, 11.3, 11.5], "r²SCAN+rVV10": [-0.08, 0.14, 11.2, 11.4, 11.6], "optB88-vdW": [-0.37, 0.16, 10.9, 11.2, 11.4], "RPBE": [-0.06, 0.19, 10.6, 11.0, 11.2], "bonds_at_the_saddle": "Si–I 2.93 Å", "log10_prefactor": 12.6}, {"step": "SiH2I2* → SiH2I2(g)", "rev-vdW-DF2": [1.87, 1.87, -2.1, 1.3, 3.6], "r²SCAN+rVV10": [1.96, 1.96, -3.1, 0.4, 2.9], "optB88-vdW": [1.75, 1.75, -0.8, 2.4, 4.5], "RPBE": [0.91, 0.91, 8.2, 9.8, 10.8], "log10_prefactor": 17.7}]}, "the_precursor_alone": {"about": "One dose and purge of the precursor on the clean face at 400 °C, in rev-vdW-DF2's simulation.", "gases_given_off_less_taken_up_per_nm2": {"MoCl4(g)": 380, "MoCl5(g)": -370, "Cl2(g)": 160, "SiCl4(g)": 3.8, "Cl(g)": 0.0071}, "left_on_each_nm2": {"Cl*": 5.5, "MoCl3*": 0.61, "MoCl2*": 0.17}, "doubt": "For its gases to leave at 400 °C, the model's crowding has to weaken their binding: Cl2's by at least 1.6 eV. On a real face they may stay, or react in another way.", "one_of_its_routes": "MoCl5(g) → MoCl4(g) + 1/2 Cl2(g)", "steps": [{"step": "MoCl5(g) → MoCl5*", "values": "as above"}, {"step": "MoCl5* → MoCl4* + Cl*", "values": "as above"}, {"step": "MoCl4* → MoCl4(g)", "rev-vdW-DF2": [3.28, 3.28, -15.5, -9.6, -5.4], "r²SCAN+rVV10": [2.98, 2.98, -12.2, -6.9, -3.2], "optB88-vdW": [3.21, 3.21, -14.7, -9.0, -4.9], "RPBE": [1.45, 1.45, 4.1, 6.5, 8.3], "log10_prefactor": 19.3}, {"step": "2 Cl* → Cl2(g)", "times": "1/2", "note": "No minimum was found for Cl2*, whose pieces stand for it.", "rev-vdW-DF2": [3.86, 3.86, -25.1, -18.1, -13.2], "r²SCAN+rVV10": [4.08, 4.08, -27.5, -20.1, -14.9], "optB88-vdW": [3.89, 3.89, -25.5, -18.4, -13.5], "RPBE": [3.16, 3.16, -17.6, -11.9, -7.9], "log10_prefactor": 15.8}]}, "by_thermodynamics": {"about": "Each reactant's most favourable overall reaction by itself or with the film, whatever its rate, among the calculated solids and this network's gases, by rev-vdW-DF2's free energy at 300 °C.", "MoCl5": {"reaction": "3/10 Mo3Si(s) + MoCl5(g) → 19/10 MoCl2(s) + 3/10 SiCl4(g)", "electronic energy, and free energy at 200, 300 and 400 °C with each gas at 1 bar, in eV": {"rev-vdW-DF2": [-2.72, -1.8, -1.62, -1.44], "r²SCAN+rVV10": [-2.94, -2.02, -1.84, -1.66], "optB88-vdW": [-2.92, -2.0, -1.82, -1.64], "RPBE": [-1.66, -0.74, -0.56, -0.38]}, "agreement": "The functionals agree on the sign at 300 °C, where they differ by up to 1.28 eV, or 88% of its mean size."}, "SiH2I2": {"reaction": "2 Mo3Si(s) + SiH2I2(g) → Mo5Si3(s) + MoI2(s) + H2(g)", "electronic energy, and free energy at 200, 300 and 400 °C with each gas at 1 bar, in eV": {"rev-vdW-DF2": [-1.28, -0.95, -0.88, -0.82], "r²SCAN+rVV10": [-1.36, -1.03, -0.96, -0.9], "optB88-vdW": [-1.31, -0.98, -0.91, -0.85], "RPBE": [-0.46, -0.13, -0.06, 0.0]}, "agreement": "The functionals agree on the sign at 300 °C, where they differ by up to 0.90 eV, or 128% of its mean size."}}, "decomposition_in_the_gas": {"method": "Single points in Gaussian bases in our DFT code, on PBE0-D3(BJ) structures, for the single steps that a search with the learned potential OrbMol-v2 found likeliest. Saddles have transition-state theory's rates, and bonds that break without one a ceiling, from rejoining at every collision. The rates are for 10 Pa of the vapour in 100 Pa of N2, and are forward ones alone, so less is lost where the products rejoin. Surfaces, chains and routes of several steps aren't counted, and can be far faster. Against 5 measured rates of silanes' and aluminium alkyls' eliminations at high pressure, the rates were off by a mean factor of 18.1 in ωB97M-V, 19.8 in PBE0-D3(BJ) and 86.0 in r²SCAN-D4. As free-energy barriers, in ωB97M-V, 8 differences between them of over 0.2 eV (0.68 on average) were 29% off, and 100% had the right sign. So ωB97M-V missed our pass mark (tenfold, with differences under 50% off and 85% right in sign). No transition metal's rate was checked, nor the slowing at low pressure. These rates aren't in the simulation.", "MoCl5": {"fastest_at_400_°C": "MoCl5 → MoCl4 + Cl", "log10 of a ceiling on the calculated channels' forward rate per second at 200, 300 and 400 °C": {"ωB97M-V": [-2.2, 0.4, 2.0], "PBE0-D3(BJ)": [-3.7, -0.8, 1.1], "r²SCAN-D4": [-5.9, -2.4, -0.1], "ωB97M(2)": [-4.0, -1.0, 0.9], "CCSD(T)": [-3.0, -0.3, 1.5]}}, "SiH2I2": {"fastest_at_400_°C": "SiH2I2 → SiHI + HI", "log10 of the calculated channels' forward rate per second at 200, 300 and 400 °C": {"ωB97M-V": [-13.2, -8.7, -5.7], "PBE0-D3(BJ)": [-14.2, -9.5, -6.2], "r²SCAN-D4": [-14.1, -9.3, -6.1], "ωB97M(2)": [-13.8, -9.3, -6.1], "CCSD(T)": [-13.5, -9.0, -5.8]}}}}, "simulated_growth": {"about": "Simulated every 25 °C. Growth is the metal's atoms a nm² in the last cycle, and counts from 0.15. It's unlimited, as in chemical vapour deposition, if it's over 30 or if a dose of the precursor by itself still deposits over a quarter as much after 200 to 1,900 s of it, on the shared steps, which lack any traps or routes that this cycle's add. That deposit may then still be changing, by tenfold or more. What one reactant deposits otherwise is named at about that share, and etching is a net loss of the metal. Such rates assume an endless supply of gas. Self-limited growth needn't be saturated, since the cycle may clear the residues that stop a reactant by itself. A window is where growth is self-limited, the metal's share of the deposit is within 9 at.% of the film's, the precursor doesn't go on depositing with its residues, and no foreign solid is named. One is named only if it's favoured at the end of every dose (in unlimited growth, of the precursor's), among the elements and the incomplete set of compounds, nearly all binary, that were calculated. The face also has to hold over one atom a nm² of each of its foreign elements, even if only in whole ligands, so a solid may be favoured within a window too. Of several, the one that gains most for each of its atoms is named, though another may be more stable. Where the cycles swing, and no solid passes that test in all of them, one that passes it in over half of them is named. All four functionals put every checked deposition from a halide, a carbonyl or RuO4 too far uphill, by about half of its enthalpy's mean size, so a lack of growth, or etching, may be false even where they agree.", "doubt": "MoCl4 leaves as fast as its vapour pressure in the model allows at 75 °C in optB88-vdW. That rate is an upper bound, and the pressure can be several powers of ten off, so any etching, onset or end of growth there is unsure. In rev-vdW-DF2 at 50 to 400 °C a dose converts or removes nearly all of the main solid in the one layer within reach, so with a deeper reach it might go on.", "rev-vdW-DF2": {"outcomes": {"50 to 200 °C": "no growth of Mo3Si; a dose converts or removes nearly all of the main solid within reach, so the amounts may depend on that assumed depth", "225 to 375 °C": "self-limited growth, off the film's composition; a dose converts or removes nearly all of the main solid within reach, so the amounts may depend on that assumed depth", "400 to 650 °C": "etching; a dose converts or removes nearly all of the main solid within reach, so the amounts may depend on that assumed depth"}, "°C": [100, 150, 200, 250, 300, 350, 400], "Mo in a cycle": [0, 0, 0.071, 0.69, 1.9, 3.0, -4.5], "Si in a cycle": [0, 0.0056, 0.14, 1.4, 3.9, 6.0, -1.5], "Mo from the precursor alone": [0, 0, 0, -0.027, -1.3, "etches all within reach", "etches all within reach"], "at_200_°C_where_the_cycles_give_no_growth": {"left_on_each_nm2": {"Si*": 15, "Cl*": 2.8}, "most_limiting_step": "MoCl* → Mo* + Cl*, in the dose and purge of MoCl5. Its barrier on the bare face is 0.98 eV. Made ten times faster both ways, it raises the growth a few cycles later from 0.071 to 0.56, the most of 39 tried that pile up no residue. Over the last 20 of 200 more cycles the mean growth is 0.56 with that haste, and 0.071 without. It makes a bare adatom, which real growth may not need."}}, "r²SCAN+rVV10": {"outcomes": {"50 to 275 °C": "no growth of Mo3Si; a dose converts or removes nearly all of the main solid within reach, so the amounts may depend on that assumed depth", "300 to 425 °C": "self-limited growth, off the film's composition; a dose converts or removes nearly all of the main solid within reach, so the amounts may depend on that assumed depth", "450 to 650 °C": "etching; a dose converts or removes nearly all of the main solid within reach, so the amounts may depend on that assumed depth"}, "°C": [100, 150, 200, 250, 300, 350, 400], "Mo in a cycle": [0, 0, 0, 0.0095, 0.18, 0.69, 2.0], "Si in a cycle": [0, 0, 0, 0.019, 0.35, 1.4, 4.0], "Mo from the precursor alone": [0, 0, 0, 0, -0.0081, -1.2, "etches all within reach"], "where_the_layer_swings_from_cycle_to_cycle_so_that_the_last_ones'_mean_is_given": "450 °C", "at_275_°C_where_the_cycles_give_no_growth": {"left_on_each_nm2": {"Si*": 13, "Cl*": 1.9}, "most_limiting_step": "MoCl* → Mo* + Cl*, in the dose and purge of MoCl5. Its barrier on the bare face is 1.10 eV. Made ten times faster both ways, it raises the growth a few cycles later from 0.047 to 0.39, the most of 42 tried that pile up no residue. Over the last 20 of 200 more cycles the mean growth is 0.39 with that haste, and 0.047 without. It makes a bare adatom, which real growth may not need."}}, "optB88-vdW": {"outcomes": {"50 °C": "no growth of Mo3Si", "75 °C": "self-limited growth, off the film's composition", "100 to 200 °C": "no growth of Mo3Si; a dose converts or removes nearly all of the main solid within reach, so the amounts may depend on that assumed depth", "225 to 375 °C": "self-limited growth, off the film's composition; a dose converts or removes nearly all of the main solid within reach, so the amounts may depend on that assumed depth", "400 to 650 °C": "etching; a dose converts or removes nearly all of the main solid within reach, so the amounts may depend on that assumed depth"}, "°C": [100, 150, 200, 250, 300, 350, 400], "Mo in a cycle": [0.02, 0.0099, 0.08, 0.62, 1.9, 3.1, -6.7], "Si in a cycle": [0.039, 0.02, 0.16, 1.2, 3.7, 6.2, -2.2], "Mo from the precursor alone": [0, 0, 0, -0.055, -1.3, "etches all within reach", "etches all within reach"], "at_50_°C_where_the_cycles_give_no_growth": {"left_on_each_nm2": {"Si*": 7.8, "MoCl*": 5.1, "SiI*": 2.6, "MoCl2*": 0.088}, "most_limiting_step": "MoCl* → Mo* + Cl*, in the dose and purge of SiH2I2. Its barrier on the bare face is 0.98 eV. Made ten times faster both ways, it raises the growth a few cycles later from 0.096 to 0.81, the most of 22 tried that pile up no residue. Over the last 20 of 200 more cycles the mean growth is 0.81 with that haste, and 0.096 without. It makes a bare adatom, which real growth may not need."}}, "RPBE": {"outcomes": {"50 to 125 °C": "no growth of Mo3Si; a dose converts or removes nearly all of the main solid within reach, so the amounts may depend on that assumed depth", "150 to 650 °C": "etching; a dose converts or removes nearly all of the main solid within reach, so the amounts may depend on that assumed depth"}, "°C": [100, 150, 200, 250, 300, 350, 400], "Mo in a cycle": [0, -0.45, -1.1, -11, -11, -11, -11], "Si in a cycle": [-0.0053, -0.059, -0.14, -3.8, -3.8, -3.8, -3.8], "Mo from the precursor alone": [0, 0, "etches all within reach", "etches all within reach", "etches all within reach", "etches all within reach", "etches all within reach"], "still_changing_in_the_last_cycle": "100 °C", "where_the_layer_swings_from_cycle_to_cycle_so_that_the_last_ones'_mean_is_given": "125 to 225 °C", "at_125_°C_where_the_cycles_give_no_growth": {"left_on_each_nm2": {"Si*": 4.9, "SiI*": 2.2}}}, "rev-vdW-DF2, if every adsorbate crowds every other": {"50 to 200 °C": "no growth of Mo3Si, with solid MoCl2 favoured", "225 °C": "no growth of Mo3Si; a dose converts or removes nearly all of the main solid within reach, so the amounts may depend on that assumed depth", "250 to 350 °C": "self-limited growth, off the film's composition; a dose converts or removes nearly all of the main solid within reach, so the amounts may depend on that assumed depth", "375 to 650 °C": "etching; a dose converts or removes nearly all of the main solid within reach, so the amounts may depend on that assumed depth"}, "rev-vdW-DF2, if a metal atom can join or leave the film with one halogen, as at a kink": {"50 to 75 °C": "self-limited growth, off the film's composition; a dose converts or removes nearly all of the main solid within reach, so the amounts may depend on that assumed depth", "100 to 650 °C": "etching; a dose converts or removes nearly all of the main solid within reach, so the amounts may depend on that assumed depth"}}, "one_simulated_cycle": {"about": "Cycle 4 of rev-vdW-DF2's simulation at 300 °C, on each nm². Only the largest amounts are given.", "doses": [{"dose": "MoCl5", "gases_given_off_less_taken_up": {"MoCl5(g)": -100, "MoCl4(g)": 100, "SiCl4(g)": 15, "Cl2(g)": 12, "SiCl2(g)": 9.6}, "left_after_its_purge": {"Cl*": 5.0, "MoCl3*": 0.84, "MoCl2*": 0.14}, "change_in_solids": {"Mo(s)": 5.9, "MoSi2(s)": -5.0}}, {"dose": "SiH2I2", "gases_given_off_less_taken_up": {"SiH2I2(g)": -1100, "H2(g)": 1100, "SiI2(g)": 1100, "SiI4(g)": 30, "SiCl2(g)": 2.7, "SiClI3(g)": 1.6, "HCl(g)": 0.49}, "left_after_its_purge": {"Si*": 15}, "change_in_solids": {"MoSi2(s)": 6.9, "Mo(s)": -5.9}}]}, "simulated_window_up_to_400_°C": {"rev-vdW-DF2": "none", "r²SCAN+rVV10": "none", "optB88-vdW": "none", "RPBE": "none", "agreement": "No functional has one.", "rev-vdW-DF2, if every adsorbate crowds every other": "none", "rev-vdW-DF2, if the steps whose tops weren't found have no barrier": "none", "rev-vdW-DF2, if a metal atom can join or leave the film with one halogen, as at a kink": "none", "self-limited growth, without the window's other conditions": {"rev-vdW-DF2": "225 to 375 °C", "r²SCAN+rVV10": "300 to 400 °C", "optB88-vdW": "75 and 225 to 375 °C", "RPBE": "none"}}}